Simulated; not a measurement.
{"formula": "Pr2Ta2O7Cl2", "space_group": "C2/m", "property": "band gap under pressure", "method": {"name": "r²SCAN, from cells of slightly less and more volume with the shape and atoms relaxed, at 0 K", "program": "our DFT code", "known_error": "In our tests of r²SCAN on nine mostly stiff crystals without moments, the gap's dE/d ln V was on average 1.0 eV from the measured one and its dE/dP 7 meV per GPa, though a soft crystal's error per GPa can be many times that; none of those tests used our PAW files with 4f in the core."}, "notes": ["With 4f held in the core, the band edges are those of the other electrons, and the real crystal may have a 4f level between them.", "The slopes leave out spin–orbit coupling, which can change them.", "The remaining notes are on the crystal's structure and ground state.", "Pr is calculated as trivalent, with its 4f electrons held in the core, so their moment and levels are left out. Its PAW file is pslibrary's, regenerated with an added f projector that was set by agreement with VASP.", "Pr's filled 4f level can really lie above the anions' bands, and narrow the gap greatly.", "The gap in r²SCAN is usually too narrow, unless a real 4f level lies inside it.", "The ground state's values with spin–orbit coupling are our DFT code's without it, plus the changes that VASP finds in r²SCAN, since our DFT code can't add it with our PAW files that hold 4f electrons in the core."], "caution": "Some of these results are doubtful; see the notes after them.", "structure": {"cell": {"a": 15.475, "b": 3.936, "c": 6.938, "beta": 113.48}, "sites": [["Pr", "4i", 0.3093, 0, 0.3353], ["Ta", "4i", 0.0342, 0, 0.2967], ["O", "2a", 0, 0, 0], ["O", "4i", 0.0802, 0, 0.6518], ["O", "4i", 0.1729, 0, 0.4278], ["O", "4i", 0.4565, 0, 0.6665], ["Cl", "4i", 0.3224, 0, 0.9326]], "relaxed_in": "r²SCAN", "starting_structure": "a calculated one from the Materials Project"}, "values": {"gap_slope_with_pressure_meV_per_GPa": null, "gap_slope_with_log_volume_eV": null, "least_direct_gap_slope_with_log_volume_eV": -2.41, "hydrostatic_bulk_modulus_GPa": 134}, "ground_state": {"method": "r²SCAN", "program": "our DFT code", "energy_above_hull_meV_per_atom": 0, "band_gap_eV": 3.64, "band_gap_with_spin_orbit_eV": 3.57, "magnetic_order_without_4f_moments": "none"}, "notes_on_the_results": {"notes": ["With 2% less and more volume (steps of 0.02 in ln V), and the shape and atoms relaxed, the pressure changes by +2.81 and −2.54 GPa, which is a bulk modulus of 134 GPa. Each 1% of volume changes a by 0.51%, b by 0.22% and c by 0.17%, and the angles too.", "The r²SCAN gap changes by +35 meV when squeezed and by −70 meV when stretched. Those make no single slope. The squeezed side alone gives a dE/d ln V of −1.74 eV and the stretched side −3.48, and neither counts as a result.", "The least direct gap changes by +49 meV when squeezed and by −47 meV when stretched, so its dE/d ln V is −2.41 eV and its dE/dP is 18.0 meV per GPa."]}, "run_times": {"this_property": ["Our DFT code, r²SCAN relaxation in a fixed cell, 7 runs (13 atoms, 200 k-points): from 13 s (4 steps) to 28 s (6 steps) on 16 vCPUs (AMD EPYC), summing to 2.2 min.", "Our DFT code, r²SCAN single point with band energies, 3 runs (13 atoms, 48 k-points): from 11 s (bands at 66 k-points) to 14 s (bands at 65 k-points) on 4 vCPUs (AMD EPYC), summing to 36 s.", "Together these used 37 vCPU-minutes."]}}